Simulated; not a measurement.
{"formula": "Ta6PtAl", "space_group": "Pm-3", "property": "plasma frequency and Fermi velocity", "method": {"name": "r²SCAN", "program": "The DFT code and BoltzTraP2 26.3.1", "known_error": "In our tests on 28 metals, its plasma frequencies missed the measured ones by 13% in the median and were mostly too high, most of all in the magnets Fe and FeSn, at 1.7 and 2.6 times the measured."}, "notes": ["BoltzTraP2 interpolated the bands from 589 irreducible k-points. The sums over the Fermi surface are at 300 K, without spin–orbit coupling. The plasma frequency is Drude's, unscreened. All electrons are taken to have one mean free path λ, which isn't calculated. Correlations that make electrons heavier are left out."], "structure": {"cell": {"a": 5.168}, "sites": [["Ta", "6f", 0.2491, 0, 0.5], ["Pt", "1a", 0, 0, 0], ["Al", "1b", 0.5, 0.5, 0.5]], "relaxed_in": "r²SCAN", "starting_structure": "a calculated one, made by putting other elements into a structure from the Materials Project or the Crystallography Open Database and relaxing it with the learned potential PET-OMat"}, "values": {"plasma_frequency_eV": 3.47, "rms_fermi_velocity_1e5_m_per_s": 2.83, "resistivity_times_mean_free_path_1e-16_ohm_m2": 13.6}, "ground_state": {"method": "r²SCAN", "program": "dft", "energy_above_hull_meV_per_atom": 35, "magnetic_order": "none"}, "notes_on_the_results": {"notes": ["On their own k-mesh, these sums have 0.99 states per eV and atom at the Fermi level."]}, "run_times": {"this_property": ["r²SCAN single point with band energies, 2 runs (8 atoms, 432 k-points): 8 s (bands at 45 k-points) and 17 s (bands at 90 k-points) on 4 vCPUs (AMD EPYC).", "r²SCAN single point with band energies, 5 runs (8 atoms, 432 k-points): from 9 s (bands at 238 k-points) to 18 s (bands at 589 k-points) on 16 vCPUs (AMD EPYC), summing to 67 s.", "BoltzTraP2, band interpolation and Boltzmann transport, 4 runs (8 atoms, 6 bands): from 3 s (45 irreducible k-points) to 6 s (589 irreducible k-points) on 4 vCPUs (Intel Xeon), summing to 16 s.", "Together these used 21 vCPU-minutes."]}}